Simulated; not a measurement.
{"formula": "Hf4NiRh", "space_group": "I422", "property": "Bader charges", "method": {"name": "r²SCAN, with Bader's analysis of the density", "program": "our DFT code", "known_error": "In our tests on over 100 crystals, our DFT code's and VASP's mean charges of an element differed by 0.01 e in the median, and by about 0.3 e at most, in perchlorates, where our DFT code's match a calculation with all the electrons."}, "notes": ["A Bader charge is not an oxidation state: in a salt it's usually smaller, and in an alloy it also counts how the atoms share the space.", "Our own script averages the atoms' charges, and gives any maximum of the density on a bond between two like atoms of a non-metal or metalloid to those atoms.", "Electrons between the atoms, as in an electride, count as an atom's unless the density has a maximum there.", "The values leave out spin–orbit coupling."], "values": {"mean_charges_e": {"Hf": 0.89, "Ni": -1.53, "Rh": -2.04}, "mean_basin_volumes_Å3": {"Hf": 17.7, "Ni": 17.9, "Rh": 22.2}}, "structure": {"cell": {"a": 6.425, "c": 5.375}, "sites": [["Hf", "8j", 0.3347, 0.8347, 0.25], ["Ni", "2a", 0, 0, 0], ["Rh", "2b", 0, 0, 0.5]], "relaxed_in": "r²SCAN", "starting_structure": "a calculated one from the Alexandria database"}, "ground_state": {"method": "r²SCAN", "program": "our DFT code", "energy_above_hull_meV_per_atom": 35, "magnetic_order": "none"}, "notes_on_the_results": {"notes": ["The remaining notes are on the crystal's structure and ground state.", "The crystal lies 35 meV per atom above another structure of this formula, one from the Materials Project in space group F-43m."]}, "run_times": {"this_property": ["Our DFT code, r²SCAN single point with Bader charges (6 atoms, 768 k-points): 32 s on 4 vCPUs (AMD EPYC)."]}}